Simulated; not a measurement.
{"formula": "AuCr4S8", "space_group": "F-43m", "property": "relaxed structure and formation energy", "method": {"name": "r²SCAN", "program": "dft", "known_error": "On magnetic metals in our tests, it missed measured formation enthalpies by 0.08 eV per atom and volumes by 2% on average. Its competing phases and elements may have used any of our builds. Put on one zero, their energies agreed within 0.13 meV per atom in nine of ten, but about one magnetic run in fifty ended in another state."}, "notes": ["A learned potential took the relaxation's first steps, and DFT finished it. No distortion of lower symmetry was looked for, except any that an order of spins or orbitals brings, so the crystal may be unstable against one.", "The values with spin–orbit coupling rest on a further run, with no atom moved and the spins started along c. All the others leave it out.", "The hull is built from a list of measured and predicted phases of these elements, in the same method. Most of those were relaxed by a learned potential and then loosely by DFT, which in a few left the potential's cell as it was.", "In our tests the cohesive energies of 22 transition metals missed by 0.4 eV per atom on average, and a compound carries its elements' errors in proportion.", "The states at the Fermi level are averaged over about 0.1 eV.", "A label such as S1 counts that element's sites, in the structure's order.", "The formation energy is relative to fcc Au, antiferromagnetic bcc Cr and orthorhombic S₈.", "Our list of phases has no other structure of this formula, so none was compared.", "Without a U, r²SCAN can turn an insulating sulfide or selenide with moments into a metal, as r²SCAN did GaV₄S₈ in our tests, though most such metals had no gap in HSE06 either.", "r²SCAN can give a metal moments that are too large, or that the real one lacks, and can choose the wrong order."], "structure": {"cell": {"a": 9.9}, "sites": [["Au", "4a", 0, 0, 0], ["Cr", "16e", 0.3817, 0.3817, 0.3817], ["S", "16e", 0.1388, 0.1388, 0.1388], ["S", "16e", 0.6188, 0.6188, 0.6188]], "relaxed_in": "r²SCAN", "before_relaxation": {"source": "a guess, made by putting other elements into a known structure and scaling its cell", "space_group": "F-43m", "cell": {"a": 9.574}, "sites": [["Au", "4a", 0, 0, 0], ["Cr", "16e", 0.3773, 0.3773, 0.3773], ["S", "16e", 0.1371, 0.1371, 0.1371], ["S", "16e", 0.6125, 0.6125, 0.6125]]}}, "values": {"formation_energy_eV_per_atom": -0.745, "energy_above_hull_meV_per_atom": 90, "cohesive_energy_eV_per_atom": 3.9, "band_gap_eV": 0.0, "states_at_fermi_level_per_eV_per_atom": 0.45, "unenhanced_sommerfeld_coefficient_mJ_per_K2_per_mol_of_atoms": 1.05, "density_g_per_cm3": 4.53, "volume_Å3_per_atom": 18.66, "magnetic_order": "ferromagnetic", "kind_of_order_is_decided_in_this_method": true, "net_moment_μB_per_formula_unit": 9.6, "formation_energy_with_spin_orbit_eV_per_atom": -0.747, "band_gap_with_spin_orbit_eV": 0.0, "states_at_fermi_level_with_spin_orbit_per_eV_per_atom": 0.45, "dimensions_of_bonding": 3, "is_polar": false, "nearest_neighbours_Å": {"Cr–S": 2.35, "Au–S": 2.38}, "neighbours": {"Au": "4 S at 2.38 Å [AuS₄ tetrahedron]", "Cr": "6 S (3 at 2.35 and 3 at 2.42 Å) [CrS₆ octahedron, angles 80 to 95°]", "S1": "1 Au at 2.38 Å and 3 Cr at 2.42 Å", "S2": "3 Cr at 2.35 Å"}, "shortest_distances_of_other_pairs_Å": {"Cr–Cr": 3.31}, "lowest_mixture_of_other_formulas": [{"formula": "Cr2S3", "space_group": "R-3", "share_of_atoms": 0.577, "formation_energy_eV_per_atom": -1.044, "structure_is_from": "the Materials Project"}, {"formula": "AuCrS2", "space_group": "R-3m", "share_of_atoms": 0.308, "formation_energy_eV_per_atom": -0.756}, {"formula": "S", "share_of_atoms": 0.115}], "energy_above_that_mixture_meV_per_atom": 90}, "notes_on_the_results": {"notes": ["Through its 4 S, Au shares corners with 12 Cr. Through its 6 S, Cr shares edges with 6 Cr, and corners with 3 Au."]}, "run_times": {"relaxation_and_ground_state": ["The learned potential PET-OMat, first guess at the structure, which DFT may not use (13 atoms): 8 s on 4 vCPUs (Intel Xeon).", "r²SCAN single point, 4 runs (13 atoms): from 10 s (6×6×6 k-mesh, light settings) to 30 s (7×7×7 k-mesh, spin-polarised) on 4 vCPUs (AMD EPYC), summing to 73 s.", "r²SCAN single point, 6 runs (spin-polarised): from 11 s (13 atoms, 6×6×6 k-mesh, light settings) to 27 s (26 atoms, 196 k-points) on 16 vCPUs (AMD EPYC), summing to 1.8 min.", "r²SCAN relaxation, 2 runs (spin-polarised): 12 s (13 atoms, 6×6×6 k-mesh, 5 steps) and 34 s (26 atoms, 108 k-points, 6 steps) on 16 vCPUs (AMD EPYC).", "r²SCAN single point with band energies (13 atoms, 7×7×7 k-mesh, bands at 45 k-points, spin-polarised): 16 s on 16 vCPUs (AMD EPYC).", "r²SCAN single point with density of states (13 atoms, 4×4×4 k-mesh, 8×8×8 k-mesh for the density of states, spin-polarised): 28 s on 4 vCPUs (AMD EPYC).", "r²SCAN+SOC single point with density of states (13 atoms, 4×4×4 k-mesh, 8×8×8 k-mesh for the density of states): 51 s on 16 vCPUs (Intel Xeon).", "Together these used 66 vCPU-minutes."]}}